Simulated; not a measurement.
{"formula": "Sr2PdAg3In4", "space_group": "P-4m2", "property": "electric field gradients and quadrupole couplings", "method": {"name": "r²SCAN", "program": "our DFT code", "known_error": "In our tests on 74 crystals, 83 quadrupole couplings of various elements lay typically 10% from the measured ones, and within 25% four times in five, though small ones can be far off."}, "notes": ["The gradients are for atoms at rest. Vzz is the tensor's principal value of largest size. A coupling is the size of eQVzz/h, for the isotope's tabulated quadrupole moment Q (Stone, IAEA, INDC(NDS)-0833, 2021). A site's number counts its element's sites in the structure's order.", "Spin–orbit coupling is left out, which can move the gradients at and beside In. In our tests it moved some heavy elements' by next to nothing, and Bi's in Bi₂Se₃ by over half.", "The gradient at Pd is what is left of large parts that cancel. In our repeats of gradients over 0.3 × 10²¹ V/m² that passed our other checks, our DFT code's and VASP's sizes differed by over a quarter at 3 of 36 sites of Pd and 12 of 55 of Pt."], "caution": "Some of these results are doubtful; see the notes after them.", "structure": {"cell": {"a": 4.684, "c": 11.409}, "sites": [["Sr", "2g", 0, 0.5, 0.2419], ["Pd", "1a", 0, 0, 0], ["Ag", "1b", 0.5, 0.5, 0], ["Ag", "2g", 0, 0.5, 0.6415], ["In", "1c", 0.5, 0.5, 0.5], ["In", "1d", 0, 0, 0.5], ["In", "2g", 0, 0.5, 0.882]], "relaxed_in": "r²SCAN", "starting_structure": "a calculated one from the Alexandria database"}, "values": {"sites": {"Sr": {"Vzz_1e21_V_per_m2": 0.39, "asymmetry": 0.19, "isotope": "87Sr", "quadrupole_coupling_size_MHz": 2.9, "highest_NQR_line_MHz": 0.482}, "Pd": {"Vzz_1e21_V_per_m2": 3.51, "asymmetry": 0.0, "isotope": "105Pd", "quadrupole_coupling_size_MHz": 56.0, "highest_NQR_line_MHz": 16.8}, "Ag1": {"Vzz_1e21_V_per_m2": 3.52, "asymmetry": 0.0}, "Ag2": {"Vzz_1e21_V_per_m2": -1.23, "asymmetry": 0.13}, "In1": {"Vzz_1e21_V_per_m2": -6.75, "asymmetry": 0.0, "Vzz_axis": "along c", "isotope": "115In", "quadrupole_coupling_size_MHz": 126, "highest_NQR_line_MHz": 21.0}, "In2": {"Vzz_1e21_V_per_m2": -7.07, "asymmetry": 0.0, "Vzz_axis": "along c", "isotope": "115In", "quadrupole_coupling_size_MHz": 132, "highest_NQR_line_MHz": 22.0}, "In3": {"Vzz_1e21_V_per_m2": 1.4, "asymmetry": 0.56, "Vzz_axis": "at right angles to c", "isotope": "115In", "quadrupole_coupling_size_MHz": 26.2, "highest_NQR_line_MHz": 4.26}}}, "ground_state": {"method": "r²SCAN", "program": "our DFT code", "energy_above_hull_meV_per_atom": 53, "magnetic_order": "none"}, "notes_on_the_results": {"notes": ["At In3, a coarser mesh of k-points changes the gradient by 10%.", "By Löwdin's projections, In1's p orbital along the axis of Vzz holds 0.89 electrons, and the two across it 0.70 each on average; In2's p orbital along the axis of Vzz holds 0.90 electrons, and the two across it 0.70 each on average; In3's p orbital along the axis of Vzz holds 0.81 electrons, and the two across it 0.78 each on average. These counts move charge from anions to cations, so they compare only between sites with like neighbours, and to about 0.03 electron. In our tests an imbalance of under 0.2 electron followed the gradient poorly.", "At Sr, Pd, Ag1 and Ag2, a coarser mesh of k-points may change the gradient by up to a quarter, or by 0.04 × 10²¹ V/m² where it is small."]}, "run_times": {"this_property": ["Our DFT code, r²SCAN single point with electric field gradients, 2 runs (10 atoms): 19 s (1,620 k-points) and 19 s (768 k-points) on 16 vCPUs (AMD EPYC).", "Our DFT code, r²SCAN single point (10 atoms, 384 k-points): 49 s on 4 vCPUs (AMD EPYC).", "Together these used 13 vCPU-minutes."]}}